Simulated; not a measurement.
{"formula": "CsOs2O6", "space_group": "Fd-3m", "property": "relaxed structure and ground state", "method": {"name": "rVV10", "program": "VASP 6.6.1", "in_general": "The crystal is relaxed with density functional theory in VASP, a plane-wave PAW code, using rVV10, a nonlocal van der Waals functional, with spin. DFT starts from a learned potential's guess (PET-MAD or PET-OMat) where that lies near the starting structure, and from the starting structure too where the guess goes far. A few collinear magnetic orders are tried wherever a moment survives, and the relaxation keeps the starting symmetry unless such an order lowers it. All this is at 0 K, for perfectly ordered crystals, without zero-point energy, spin–orbit coupling or a Hubbard U. VASP gives the energies, forces and stresses, and our own optimiser moves the atoms and the cell, with the stress corrected for the finite cutoff."}, "structure": {"origin_choice": 2, "cell": {"a": 10.281}, "sites": [["Cs", "8a", 0.125, 0.125, 0.125], ["Os", "16d", 0.5, 0.5, 0.5], ["O", "48f", 0.4349, 0.125, 0.125]], "relaxed_in": "rVV10", "starting_structure": "a calculated one from the Materials Project", "before_relaxation": {"space_group": "Fd-3m", "origin_choice": 2, "cell": {"a": 10.191}, "sites": [["Cs", "8a", 0.125, 0.125, 0.125], ["Os", "16d", 0.5, 0.5, 0.5], ["O", "48f", 0.436, 0.125, 0.125]]}}, "values": {"volume_Å3_per_atom": 15.09, "density_g_per_cm3": 7.45, "formation_energy_eV_per_atom": -1.431, "band_gap_eV": 0.0, "magnetic_order": "none"}, "notes_on_the_results": {"notes": ["Relaxed CsOs₂O₆: space group Fd-3m, 18 atoms in the primitive cell, 15.09 Å³ per atom, 7.45 g/cm³", "Neighbours: Cs has 18 O (6 at 3.19 and 12 at 3.69 Å). Os has 6 O at 1.94 Å [OsO₆ octahedron]. O has 2 Os at 1.94 Å (140° apart) and 3 Cs (1 at 3.19 and 2 at 3.69 Å). The shortest Os–Os distance is 3.63 Å.", "Formation energy: −1.431 eV per atom, from bcc Cs (space group Im-3m), hcp Os (space group P6_3/mmc) and O₂ molecules.", "Magnetism: no moments. No lower state came from starting with parallel or opposed spins.", "Band gap (rVV10): none, so it is a metal. The density of states at the Fermi level, averaged over about 0.1 eV, is 0.34 per eV per atom."]}, "run_times": {"this_calculation": ["VASP, rVV10 single point, 7 runs: from 45 s (18 atoms, 16 k-points, spin-polarised, light settings) to 6.0 min (36 atoms, 32 k-points, spin-polarised, light settings) on 32 vCPUs, summing to 18 min.", "The learned potential PET-OMat, finite-difference Hessian to precondition DFT's relaxation (18 atoms): 9 s on 4 vCPUs (AMD EPYC).", "VASP, rVV10 relaxation (18 atoms, 4×4×4 k-mesh, 3 steps): 1.9 min on 32 vCPUs (AMD EPYC).", "VASP, rVV10 single point with band energies (18 atoms, 6×6×6 k-mesh, bands at 32 k-points): 97 s on 32 vCPUs (AMD EPYC).", "Together these used 12 vCPU-hours."]}}